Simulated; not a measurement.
{"formula": "CuMg2F6", "space_group": "Cmce", "property": "electric field gradients and quadrupole couplings", "method": {"name": "r²SCAN+U (U = 3 eV on Cu)", "program": "dft", "known_error": "In our tests on 74 crystals, none a known magnet or with a U, 83 quadrupole couplings lay typically 10% from the measured ones, but small ones can be far off, and in four salts with nearly degenerate d orbitals Fe's Mössbauer splittings were mostly 1.6 to 3 times too large."}, "notes": ["The gradients are for atoms at rest. Vzz is the tensor's principal value of largest size. A coupling is the size of eQVzz/h, for the isotope's tabulated quadrupole moment Q (Stone, IAEA, INDC(NDS)-0833, 2021). A site's number counts its element's sites in the structure's order.", "The gradients are those of the magnetic state, whose order, uneven filling of the orbitals or slight distortion can give a site a gradient or an asymmetry that the structure's symmetry forbids. Where it makes a site's atoms differ, the largest is given. An NQR line leaves out the hyperfine field of that order, which would split it.", "The remaining notes are on the crystal's structure and ground state.", "In our tests on five chlorides and bromides, the gap in r²SCAN with a U was up to 1.5 eV too narrow. We have tested no fluoride, whose gap may be several eV too narrow.", "r²SCAN+U can choose the wrong magnetic order, or give one to a crystal that really has none."], "caution": "The crystal's structure or ground state is in some doubt; see the notes after the results.", "structure": {"cell": {"a": 14.865, "b": 5.263, "c": 4.889}, "sites": [["Cu", "4a", 0, 0, 0], ["Mg", "8d", 0.3333, 0, 0], ["F", "8e", 0.25, 0.1635, 0.25], ["F", "16g", 0.0887, 0.1618, 0.7793]], "relaxed_in": "r²SCAN+U (U = 3 eV on Cu)", "starting_structure": "a guess, made by putting other elements into another crystal's structure, and relaxing or resizing it with learned potentials"}, "values": {"sites": {"Cu": {"Vzz_1e21_V_per_m2": -18.4, "asymmetry": 0.03, "Vzz_axis": "at 89° to its shortest bond (to F)", "isotope": "63Cu", "quadrupole_coupling_size_MHz": 98.0, "highest_NQR_line_MHz": 49.0}, "Mg": {"Vzz_1e21_V_per_m2": 1.6, "asymmetry": 0.4, "isotope": "25Mg", "quadrupole_coupling_size_MHz": 7.72, "highest_NQR_line_MHz": 2.25}, "F1": {"Vzz_1e21_V_per_m2": 2.77, "asymmetry": 0.24}, "F2": {"Vzz_1e21_V_per_m2": 7.29, "asymmetry": 0.54}}}, "ground_state": {"method": "r²SCAN+U", "program": "dft", "energy_above_hull_meV_per_atom": 85, "magnetic_order": "ferromagnetic", "kind_of_order_is_decided_in_this_method": false}, "notes_on_the_results": {"notes": ["Among the atoms of Cu, Vzz lies along 2 different directions.", "By Löwdin's projections, Cu's d orbitals hold 9.16 electrons, and dxy + dx²−y² − (dxz + dyz)/2 − dz² is −0.77, with z along the axis of Vzz. These counts move charge from anions to cations, so they compare only between sites with like neighbours, and to about 0.03 electron. A positive imbalance makes Vzz more positive, but uneven p orbitals, which aren't counted, often outweigh it.", "The remaining notes are on the crystal's structure and ground state.", "Another structure of this formula, one from Alexandria in space group P4_2/mnm, lies 69 meV per atom below the crystal.", "The magnetic order is undecided, since the lowest states are too close to rank with confidence.", "The gap depends on the order: in r²SCAN+U and on the same k-points, another state, with opposed spins and no net moment, has a gap that is 0.12 eV wider.", "The electrons with a U may settle in several states, and this is the lowest that a search found in this cell."]}, "run_times": {"this_property": ["r²SCAN+U single point with electric field gradients (18 atoms, 192 k-points, spin-polarised): 19 s on 16 vCPUs (AMD EPYC).", "r²SCAN+U single point (18 atoms, 192 k-points, spin-polarised): 21 s on 16 vCPUs (AMD EPYC).", "Together these used 11 vCPU-minutes."]}}